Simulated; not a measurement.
{"formula": "ScTiP", "space_group": "Pnma", "property": "relaxed structure and formation energy", "method": {"name": "r²SCAN", "program": "dft", "known_error": "On compounds other than oxides and halides in our tests, it missed measured formation enthalpies by 0.06 eV per atom and volumes by 1.6% on average. Its competing phases and elements may have used any of our builds. Put on one zero, their energies agreed within 0.13 meV per atom in nine of ten, but about one magnetic run in fifty ended in another state."}, "notes": ["A learned potential took the relaxation's first steps, and DFT finished it. No distortion of lower symmetry was looked for, except any that an order of spins or orbitals brings, so the crystal may be unstable against one.", "The hull is built from a list of measured and predicted phases of these elements, in the same method. Most of those were relaxed by a learned potential and then loosely by DFT, which in a few left the potential's cell as it was.", "In our tests the cohesive energies of 22 transition metals missed by 0.4 eV per atom on average, and a compound carries its elements' errors in proportion.", "The states at the Fermi level are averaged over about 0.1 eV.", "The formation energy is relative to hcp Sc (ferromagnetic in r²SCAN, unlike the real metal; the moments lower that metal by about 40 meV per Sc atom), ω-Ti (lower in r²SCAN than its usual form) and black P (measured enthalpies usually start from red P or else from white P, which lies higher).", "r²SCAN can give a metal moments that are too large, or that the real one lacks, and can choose the wrong order."], "structure": {"cell": {"a": 6.789, "b": 3.655, "c": 8.06}, "sites": [["Sc", "4c", 0.0427, 0.25, 0.1646], ["Ti", "4c", 0.1284, 0.25, 0.5559], ["P", "4c", 0.2544, 0.25, 0.8602]], "relaxed_in": "r²SCAN", "before_relaxation": {"source": "a calculated one from the Open Quantum Materials Database", "space_group": "Pnma", "cell": {"a": 6.76, "b": 3.695, "c": 7.958}, "sites": [["Sc", "4c", 0.0421, 0.25, 0.1664], ["Ti", "4c", 0.1291, 0.25, 0.5549], ["P", "4c", 0.2548, 0.25, 0.8632]]}}, "values": {"formation_energy_eV_per_atom": -1.22, "energy_above_hull_meV_per_atom": 24, "cohesive_energy_eV_per_atom": 5.25, "band_gap_eV": 0.0, "states_at_fermi_level_per_eV_per_atom": 0.46, "unenhanced_sommerfeld_coefficient_mJ_per_K2_per_mol_of_atoms": 1.09, "density_g_per_cm3": 4.11, "volume_Å3_per_atom": 16.66, "magnetic_order": "antiferromagnetic", "kind_of_order_is_decided_in_this_method": true, "net_moment_μB_per_formula_unit": 0.0, "dimensions_of_bonding": 3, "is_polar": false, "nearest_neighbours_Å": {"Ti–P": 2.54, "Sc–P": 2.73}, "neighbours": {"Sc": "5 P (2 at 2.73, 2 at 2.78 and 1 at 2.84 Å), 6 Ti at 3.02 to 3.33 Å and 6 Sc (2 at 3.27, 2 at 3.65 and 2 at 3.66 Å)", "Ti": "4 P (2 at 2.54, 1 at 2.60 and 1 at 2.63 Å), 2 Ti at 2.68 Å and 6 Sc at 3.02 to 3.33 Å [TiP₄ tetrahedron, angles 92 to 119°]", "P": "4 Ti (2 at 2.54, 1 at 2.60 and 1 at 2.63 Å) and 5 Sc (2 at 2.73, 2 at 2.78 and 1 at 2.84 Å)"}, "lowest_mixture_of_other_formulas": [{"formula": "Sc3P2", "space_group": "Pnma", "share_of_atoms": 0.556, "formation_energy_eV_per_atom": -1.425, "structure_is_from": "the Materials Project"}, {"formula": "Ti3P", "space_group": "P4_2/n", "share_of_atoms": 0.444, "formation_energy_eV_per_atom": -0.927, "structure_is_from": "the Materials Project"}], "energy_above_that_mixture_meV_per_atom": -16}, "notes_on_the_results": {"notes": ["Through its 5 P, Sc shares edges with 6 Sc and 6 Ti, and corners with 8 Sc (Sc–P–Sc 138 to 140°) and 8 Ti. Through its 4 P, Ti shares edges with 6 Sc and 2 Ti, and corners with 8 Sc and 8 Ti (Ti–P–Ti 92 to 134°).", "The crystal lies 24 meV per atom above another structure of this formula, one from Alexandria in space group P4/nmm. That structure has a formation energy of −1.243 eV per atom and 16.6 Å³ per atom, and is listed with 6 atoms in its primitive cell. On its own mesh of k-points, that structure's gap is zero in r²SCAN (a full calculation may find another magnetic order, and a gap that differs by about 1 eV)."]}, "run_times": {"relaxation_and_ground_state": ["The learned potential PET-MAD, first guess at the structure, which DFT may not use (12 atoms): 14 s on 4 vCPUs (AMD EPYC).", "r²SCAN single point, 2 runs (12 atoms): 13 s (60 k-points, spin-polarised) and 13 s (216 k-points, light settings) on 4 vCPUs (AMD EPYC).", "r²SCAN single point, 21 runs (spin-polarised): from 9 s (12 atoms, 270 k-points, light settings) to 1.9 min (24 atoms, 108 k-points, light settings) on 16 vCPUs, summing to 9.7 min.", "r²SCAN relaxation, 4 runs (spin-polarised): from 17 s (12 atoms, 192 k-points, 6 steps) to 51 s (24 atoms, 96 k-points, 5 steps) on 16 vCPUs (AMD EPYC), summing to 2.0 min.", "r²SCAN single point with band energies (24 atoms, 240 k-points, bands at 179 k-points, spin-polarised): 99 s on 16 vCPUs (AMD EPYC).", "Together these used 3.6 vCPU-hours."]}}